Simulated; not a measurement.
{"formula": "ZnBr2", "space_group": "I4_1/acd", "property": "Bader charges", "method": {"name": "r²SCAN+rVV10, with Bader's analysis of the density", "program": "our DFT code", "known_error": "In our tests on over 100 crystals, our DFT code's and VASP's mean charges of an element differed by 0.01 e in the median, and by about 0.3 e at most, in perchlorates, where our DFT code's match a calculation with all the electrons."}, "notes": ["A Bader charge is not an oxidation state: in a salt it's usually smaller, and in an alloy it also counts how the atoms share the space.", "Our own script averages the atoms' charges, and gives any maximum of the density on a bond between two like atoms of a non-metal or metalloid to those atoms.", "The remaining notes are on the crystal's structure and ground state.", "The gap of a halide in r²SCAN+rVV10 is typically 25 to 35% too narrow, by our tests."], "values": {"mean_charges_e": {"Zn": 1.02, "Br": -0.51}, "mean_basin_volumes_Å3": {"Zn": 13.6, "Br": 36.0}}, "structure": {"origin_choice": 2, "cell": {"a": 11.204, "c": 21.837}, "sites": [["Zn", "32g", 0.1159, 0.1244, 0.3128], ["Br", "16d", 0, 0.25, 0.0042], ["Br", "16e", 0.2429, 0, 0.25], ["Br", "32g", 0.0082, -0.0015, 0.8755]], "relaxed_in": "r²SCAN+rVV10", "starting_structure": "a measured one from the Crystallography Open Database"}, "ground_state": {"method": "r²SCAN+rVV10", "program": "our DFT code", "energy_above_hull_meV_per_atom": 0, "magnetic_order": "none"}, "run_times": {"this_property": ["Our DFT code, r²SCAN+rVV10 single point with Bader charges (48 atoms, 32 k-points): 44 s on 16 vCPUs (AMD EPYC)."]}}